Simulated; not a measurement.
{"material": "amorphous Al₅₈B₂₃Si₁₉ oxide", "nominal_atomic_percent": {"Al": 22.35, "B": 8.86, "O": 61.46, "Si": 7.32}, "how_its_cells_were_made": "The learned potential PET-MAD-S 1.6 cooled 6 melts of about 101 atoms (starting temperature 3600 to 4000 K) at 100 to 110 K/ps, with its pressure corrected to DFT's, to 45% of their starting temperature, and then to 300 K in a few ps. VASP, in r²SCAN+rVV10 without spin, then relaxed each glass's atoms and volume at 0 K. Springs kept the hot anions from pairing. So fast a quench leaves more disorder than a real glass has, and the composition may really crystallise or unmix.", "cell": "Number 1 of 6. One cell's values scatter about the glass's.", "atoms_in_the_cell": {"Al": 23, "B": 9, "O": 62, "Si": 7}, "structure": {"method": "A learned potential's quench, last relaxed in r²SCAN+rVV10 by our DFT code.", "cubic_cell_side_angstrom": 10.36, "positions_angstrom": {"Al": [[5.29, 4.2, 2.85], [4.3, 2.31, 7.35], [3.71, 5.44, 8.3], [2.73, 5.21, 3.05], [9.66, 4.13, 0.34], [2.24, 6.8, 0.11], [2.79, 0.45, 9.19], [4.35, 9.78, 3.27], [1.9, 1.37, 1.65], [4.12, 8.05, 7.91], [1.26, 8.39, 7.78], [3.31, 7.8, 5.1], [4.24, 4.9, 5.9], [1.49, 5.76, 5.8], [7.8, 5.82, 8.82], [2.17, 3.84, 0.54], [5.85, 0.29, 8.74], [1.68, 3.47, 8.29], [3.75, 2.12, 4.21], [1.03, 9.3, 1.09], [8.41, 2.02, 5.1], [4.52, 1.43, 1.07], [8.96, 9.87, 6.98]], "B": [[8.12, 0.9, 9.02], [9.88, 6.68, 9.07], [9.69, 8.67, 4.92], [4.61, 10.16, 6.02], [9.53, 6.34, 4.9], [6.2, 3.63, 8.04], [6.17, 3.43, 4.82], [4.75, 7.18, 2.34], [9.75, 1.99, 7.59]], "O": [[4.83, 0.52, 7.16], [1.17, 4.74, 3.94], [3.52, 0.81, 2.44], [0.87, 7.06, 9.11], [2.77, 1.97, 8.2], [9.24, 1.62, 8.86], [7.96, 1.54, 2.08], [4.43, 5.84, 2.42], [7.6, 10.34, 8.11], [0.04, 9.54, 7.82], [8.91, 7.09, 8.22], [8.62, 8.72, 5.74], [7.32, 4.32, 8.12], [9.17, 1.28, 6.53], [6.92, 4.66, 2.42], [8.24, 6.84, 1.85], [1.62, 0.34, 0.15], [0.15, 9.8, 4.88], [9.88, 8.6, 0.73], [2.75, 9.24, 8.3], [0.97, 0.06, 2.51], [7.57, 0.65, 4.48], [3.06, 2.38, 0.69], [2.26, 8.14, 1.16], [5.14, 7.76, 1.16], [9.57, 4.6, 2.15], [4.37, 6.47, 6.94], [4.6, 7.99, 3.46], [2.89, 4.4, 9.4], [1.0, 2.88, 2.06], [9.36, 5.65, 9.87], [10.13, 5.81, 5.97], [9.62, 2.8, 4.16], [8.13, 3.42, 0.21], [5.82, 0.03, 2.39], [0.72, 3.54, 9.92], [0.28, 2.93, 7.38], [4.48, 0.53, 9.9], [7.21, 1.04, 10.05], [4.92, 4.19, 7.66], [2.07, 1.39, 4.48], [6.37, 6.39, 9.6], [5.93, 2.29, 8.25], [8.5, 5.69, 4.27], [4.39, 8.81, 6.19], [10.06, 7.5, 4.29], [8.22, 9.32, 2.66], [4.56, 0.39, 4.81], [1.92, 7.52, 6.35], [2.37, 4.78, 7.03], [5.71, 2.7, 1.12], [2.62, 9.16, 4.12], [7.16, 3.11, 5.65], [3.92, 3.0, 5.77], [3.55, 3.63, 3.09], [3.07, 6.01, 4.72], [5.48, 8.76, 8.89], [7.36, 8.66, 0.23], [3.52, 6.91, 9.25], [2.07, 5.43, 1.33], [5.59, 4.73, 4.76], [5.65, 2.63, 3.81]], "Si": [[8.46, 8.37, 1.39], [1.45, 10.32, 4.09], [6.04, 7.84, 10.17], [7.33, 0.3, 2.95], [0.18, 3.66, 3.23], [7.26, 2.29, 0.85], [8.21, 5.49, 2.7]]}}, "density": {"method": "The volume that VASP's r²SCAN+rVV10 gave after the learned potential's quench.", "known_error": "It was 4% from the measured density (root mean square) in 45 oxide glasses and dense films.", "g_per_cm3": 2.85}, "thermal_conductivity": {"method": "Calculated by the harmonic theory of Allen and Feldman, in r²SCAN+rVV10 without spin, by our plane-wave PAW DFT code. That relaxed the cell's atoms again at its volume, to 0.003 eV/Å, and found its force constants by perturbation theory, at 500 eV and Γ. They were interpolated to 4×4×4 wavevectors, with the long-ranged forces of the Born charges. A mode's diffusivity sums its couplings to the others by the heat flux, and we gave that sum's delta function a Gaussian's standard deviation of 1.6 meV, which is four spacings of the lower half of the modes. The modes have Bose–Einstein statistics, and the structure is frozen at every temperature. Anharmonicity, the long free paths of sound waves, any electrons' heat and a film's interfaces are left out.", "known_error": "It usually reads low, and it failed its check on films. For about 55 bulk oxide glasses at room temperature, it gave a median 0.8 of the measured value, and 0.65 to 1.1 for eight in ten. About a quarter of those were measured as diffusivities, which we multiplied by our own heat capacities. For 19 oxide and nitride films the median was 0.8 too, but that range was 0.5 to 1.6, and it predicted the changes between one laboratory's films no better than assuming none. In–Zn and In–Ga–Zn oxides read 0.45 to 0.75, and no oxide of Hf or Zr could be checked. Other temperatures are nearly unchecked, and the cold values can be much lower still, as Si₃N₄'s was at 100 K.", "at_300_k_w_per_m_k": 1.15, "along_x_y_and_z_at_300_k_w_per_m_k": [1.13, 1.25, 1.07], "by_temperature_w_per_m_k": {"100 K": 0.467, "150 K": 0.717, "200 K": 0.907, "250 K": 1.05, "300 K": 1.15, "400 K": 1.28, "500 K": 1.36, "600 K": 1.41}}, "dielectric_response": {"method": "Perturbation theory in r²SCAN+rVV10 by our DFT code, on a shifted 2×2×2 mesh, with the ions' part from the harmonic modes at Γ. One soft mode can dominate that part in a cell.", "known_error": "These weren't themselves checked against measurements. In 356 oxide cells both constants were a median 2% above those of a method in VASP, whose static constant erred by about 25% against measured oxides. That one was 1.6 to 1.8 times too high for five of nine films with much La or Zr, and only 0.4 to 0.6 of the four highest measured constants, those of Nb₂O₅, SrTa₂O₆, LaLuO₃ and a bismuth borate.", "electronic_dielectric_constant": 2.61, "static_dielectric_constant": 7.01, "mean_born_charges_e": {"Al": 2.81, "B": 2.17, "O": -1.72, "Si": 3.25}}, "run_times": ["r²SCAN+rVV10 relaxation, perturbation theory with a field and Allen–Feldman sums in our DFT code (101 atoms): 354 s on 16 vCPUs (AMD EPYC)."]}